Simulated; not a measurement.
{"formula": "MgV3(P2O7)2", "space_group": "P2_1/c", "property": "effective masses", "method": {"name": "r²SCAN+U without spin–orbit coupling or phonons, as the bare bands' conductivity masses, averaged over each edge's carriers at 300 K", "program": "The DFT code and BoltzTraP2 26.3.1"}, "notes": ["A carrier's mass is the harmonic mean over directions.", "The distance to the next band is the least at one k-point, among the states within 0.1 eV of the edge.", "The masses are averaged over magnetic domains.", "The moments are held in their order, which a real crystal may have lost at 300 K. Another order, even of nearly the same energy, can halve or double a heavy mass.", "Values are capped at 50 mₑ. A heavier mass is only rough, and the interpolation's noise can make it far too light.", "These masses can depend strongly on the U, and with the same U two codes differed by a quarter in one of our tests. Real carriers in such a crystal may hop as small polarons, which are left out.", "The remaining notes are on the crystal's structure and ground state.", "In our tests on oxides, the gap in r²SCAN with a U missed measured ones by 0.5 eV on average, and was about as often too wide as too narrow.", "r²SCAN+U can choose the wrong magnetic order, or give one to a crystal that really has none."], "caution": "Some of these results are doubtful; see the notes after them.", "values": {"electron_mass_mₑ": 0.58, "electron_masses_by_direction_mₑ": {"at 6° from a": 0.56, "along b": 0.58, "at 6° from the normal to the ab plane": 0.59}, "electron_density_of_states_mass_mₑ": 0.56, "effective_density_of_conduction_states_at_300_K_per_cm3": 1.1e+19, "distance_to_the_next_conduction_band_of_its_spin_eV": 0.27, "hole_mass_mₑ": "over 50", "hole_masses_by_direction_mₑ": {"at 2° from [101]": "over 50", "along b": "over 50", "at 16° from [10−1]": "over 50"}, "hole_density_of_states_mass_mₑ": 18, "effective_density_of_valence_states_at_300_K_per_cm3": 1.9e+21, "distance_to_the_next_valence_band_of_its_spin_eV": 0.01}, "structure": {"cell": {"a": 7.234, "b": 7.388, "c": 9.718, "beta": 112.12}, "sites": [["Mg", "2a", 0, 0, 0], ["V", "2b", 0.5, 0, 0], ["V", "4e", 0.3203, 0.1373, 0.4849], ["P", "4e", 0.0806, 0.0887, 0.6986], ["P", "4e", 0.3567, 0.7046, 0.1822], ["O", "4e", 0.1328, 0.5507, 0.8283], ["O", "4e", 0.1246, 0.2355, 0.6053], ["O", "4e", 0.1538, 0.6, 0.1544], ["O", "4e", 0.2025, 0.1127, 0.8677], ["O", "4e", 0.2942, 0.6173, 0.5987], ["O", "4e", 0.471, 0.5867, 0.1134], ["O", "4e", 0.461, 0.7141, 0.3496]], "relaxed_in": "r²SCAN+U (U = 1 eV on V)", "starting_structure": "a calculated one from the Materials Project"}, "ground_state": {"method": "r²SCAN+U", "program": "dft", "energy_above_hull_meV_per_atom": 56, "magnetic_order": "antiferromagnetic"}, "notes_on_the_results": {"notes": ["Holes: 61 mₑ at 2° from [101], 110 along b and 170 at 16° from [10−1], with a harmonic mean of 96. Their density-of-states mass, with all bands and valleys, is 18.2 mₑ. At the edge's own wavevector, the next band of its spin lies 0.04 eV lower. Among the states within 0.1 eV of the edge, that vertical distance falls to about 0.01 eV.", "The magnetic cell is twice as large as the crystal's primitive cell. That folds the bands, so the next band can be the same one, brought from another wavevector."], "on_the_method": {"known_error": "We have no test on magnets or on bands as narrow as its holes', whose masses depend strongly on the functional and the U, and whose real carriers often hop as small polarons."}}, "run_times": {"this_property": ["r²SCAN+U single point with band energies, 5 runs (88 atoms, 45 k-points, spin-polarised): from 4.4 min (bands at 31 k-points) to 16 min (bands at 320 k-points) on 16 vCPUs, summing to 49 min.", "BoltzTraP2, band interpolation and Boltzmann transport (88 atoms, 34 bands, 334 irreducible k-points): 8 s on 4 vCPUs (Intel Xeon).", "Together these used 13 vCPU-hours."]}}